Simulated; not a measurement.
{"property": "formation energy and charge levels of a defect in a 2D semiconductor or insulator", "host": "monolayer HfSe₂ (1T)", "formula": "HfSe2", "defect": "a vacancy on a site of Se beside a vacancy on a site of Se across the layer", "symbol": "v_Se–v_Se(across)", "series": ["Atoms on a site of Se, beside a vacancy on a site of Se across the layer, in monolayer HfSe₂, with what is put in changing", "Monolayers with a vacancy on the site of an anion beside a vacancy on the site of an anion across the layer, with the host changing"], "method": "Plane-wave PAW DFT in our DFT code, on a free-standing monolayer that repeats only in its plane, with no symmetry and no vibrations. r²SCAN+rVV10 made 71 rough relaxations in a cell of 36 sites at one k-point, from different sites, remade bonds, random moves and net spins, and from the lowest neutral shapes among 120 relaxations in the learned potential PET-MAD and in another. r²SCAN+rVV10 relaxed the lowest few at each charge in the main cell of 108 sites at Γ, and HSE06, which has no dispersion here, relaxed the lowest few of those, and each charge's shape at the next. r²SCAN+rVV10 also tried HSE06's lowest. rev-vdW-DF2 relaxed only r²SCAN+rVV10's lowest, or failing that HSE06's. Each of these three functionals has its own lattice, which is held. Forces were brought under 0.025 eV/Å. The charges from −2 to +2 were tried. The screened hybrid is a single point on HSE06's structure. It is r²SCAN with a share of exact exchange that follows the sheet's calculated screening, from 8% at short range to 100% at long range. Spin–orbit coupling is only in the values that name it, which are single points with any moment along the normal. Each listed charge's lowest state in the main cell was tested by our DFT code's search for lower electronic states. A charged cell is corrected to a lone defect by our own form of the dielectric-slab correction (after Komsa and others, Phys. Rev. X 4, 031044), with r²SCAN+rVV10's static polarisabilities and the far atoms' potentials.", "lab_check_and_known_error": "This kind missed its lab check for levels, sites and ionisation energies, and passed it for the type of doping. The levels were measured by tunnelling in Mo and W dichalcogenides on substrates, while these sheets are free, and are themselves uncertain by 0.1 to 0.35 eV. With spin–orbit shifts added, HSE06's one-electron levels missed 21 measured depths by 0.30 eV on average (14% of the gap, against a mark of 10%), mostly by being shallower, and ordered 87% of clearly different pairs rightly. Its charge transition levels missed 12 by 0.29 eV (15%), the screened hybrid's by 0.27 (14%), and both ordered only 55% rightly. HSE06 had the measured type of doping in 24 of 26 cases, and the site, shape or spin in 10 of 14, some of them measured on thicker crystals, and two hosts' ionisation energies missed by 3% on average. Before doubtful measurements were set aside those were 25 of 29, 10 of 15 and, for three hosts, 6%. No formation energy was checked against a measurement. In r²SCAN+rVV10, and mostly in Mo and W dichalcogenides, a cell about twice as large moved formation energies and levels by 0.02 eV on average (under 1% of the mean energy or gap), though a shallow carrier's can move by 0.2. In that functional VASP repeated 49 formation energies to 0.02 eV on average (0.7% of their mean size), and 99 levels to under 0.01 eV (0.3% of the gap). In 59 cases from across this kind, a search with three times the starts found an HSE06 state that was over 0.1 eV lower (4% of a typical gap) at 10 of 195 charges, by up to 0.85 eV, though at none in a Mo or W dichalcogenide.", "definitions": "A defect counts as named while its guests stay near their sites and no other atom leaves its own by most of a bond. Other defects of the same atoms, such as swaps, weren't searched in full. Charge transition levels are thermodynamic, between the lowest shapes and spins found at each charge, and include the weakly screened energy of charging a sheet in vacuum. Of the band gaps, only the screened hybrid's and G₀W₀'s have that energy too, so a level just beyond another method's edge (a negative depth) can be inside a free sheet's gap. The screened hybrid's depths can be a few tenths of an eV too large, as its gap is mostly wider than G₀W₀'s and lacks spin–orbit coupling. A substrate or a dielectric would narrow the gap, and make donors and acceptors shallower. A carrier spreads over the cell if its mean weight on the outer half of the atoms is over 60% of that on all. A charge that is only such a carrier isn't counted, and a method that doesn't hold a charge has no value for its levels. A defect that is positive at mid-gap acts as a donor, and one that is negative as an acceptor, while a neutral one may still be a deep trap. There two charges are given where a level lies within 0.1 eV, and a neutral defect's spread carrier counts as given up. The screening length is 2π times the in-plane polarisability. One-electron levels are Kohn–Sham eigenvalues above that method's valence band, aligned by the far atoms with no charge correction. They're among the ten bands on either side of the last filled one, less those that spread over the cell. Without spin or spin–orbit coupling each holds two electrons. HSE06's solid reservoirs have r²SCAN+rVV10's cells, which are scaled to its own minimum unless they hold layers, chains or molecules. In a limit that is rich in one of the host's elements, the monolayer sets the other's, and no further compound is considered. A method in which the monolayer is unstable against its elements has no such limits. Heights count from the bent sheet, and nearest atoms are in Å from the defect's middle, with z along the normal. Moments are Hirshfeld's. A small v is a vacancy.", "notes": ["v_Se–v_Se(across)(+2) is counted, in r²SCAN+rVV10 and the runs that start from it, with a net spin of 2 μB.", "v_Se–v_Se(across)(+2) has another spin within 0.05 eV in HSE06, so its spin is undecided.", "v_Se–v_Se(across)(+1) is counted, in r²SCAN+rVV10 and the runs that start from it, with a net spin of 3 μB.", "v_Se–v_Se(across)(+1) has another spin within 0.05 eV in HSE06, so its spin is undecided.", "v_Se–v_Se(across)(0) has a spin that may depend on the cell and its k-point, since carriers spread over the cell.", "At the charge -1, r²SCAN+rVV10 didn't hold a further electron at the defect.", "At the charge -2, r²SCAN+rVV10 didn't hold a further electron at the defect.", "The charge +3 wasn't tried, and may be stable too."], "host_values": {"lattice_constants_Å": {"HSE06": [3.771], "r²SCAN+rVV10": [3.755], "rev-vdW-DF2": [3.75]}, "bonds_in_HSE06_Å": {"Hf–Se": [2.68]}, "band_gap_eV": {"HSE06": 1.36, "screened hybrid": 2.06, "r²SCAN+rVV10": 0.95, "rev-vdW-DF2": 0.57, "r²SCAN+rVV10 with spin–orbit coupling": 0.78, "G₀W₀ from r²SCAN, on HSE06's structure": 2.03}, "valence_band_from_the_vacuum_eV": {"HSE06": -6.14, "screened hybrid": -6.49, "r²SCAN+rVV10": -5.9, "rev-vdW-DF2": -5.69, "r²SCAN+rVV10 with spin–orbit coupling": -5.71}, "static_screening_length_in_r²SCAN+rVV10_Å": 133.8, "formation_energy_eV_per_formula_unit": {"HSE06": -4.65, "r²SCAN+rVV10": -4.4, "rev-vdW-DF2": -3.82}}, "formation_energy_when_neutral_eV": {"caution": "Some of these results are doubtful; see the notes after them.", "from solid Se (P3_121)": {"HSE06": 7.49, "r²SCAN+rVV10": 7.3, "rev-vdW-DF2": 6.1}, "Hf-rich": {"HSE06": 2.84, "r²SCAN+rVV10": 2.9, "rev-vdW-DF2": 2.28}, "Se-rich": {"HSE06": 7.49, "r²SCAN+rVV10": 7.3, "rev-vdW-DF2": 6.1}, "notes_on_the_results": {"caution": ["A carrier spreads over the cell, so this value depends on the cell's size. In r²SCAN+rVV10 it moves by +0.47 eV from Γ to the zone's boundary."]}}, "energy_to_part_it_into_its_two_neutral_defects_eV": {"HSE06": -0.46, "r²SCAN+rVV10": -0.49, "rev-vdW-DF2": -0.68}, "charge_with_the_Fermi_level_at_mid_gap": {"HSE06": "+2", "screened hybrid": "+2", "r²SCAN+rVV10": "+2 or +1", "rev-vdW-DF2": "+1"}, "charges_stable_within_the_gap": {"HSE06": [2, 1, 0], "screened hybrid": [2, 1, 0]}, "charge_transition_levels": [{"transition": "(+2/+1)", "caution": "Some of these results are doubtful; see the notes after them.", "from_the_vacuum_eV": {"HSE06": -5.27, "screened hybrid": -5.29, "r²SCAN+rVV10": -5.43, "rev-vdW-DF2": -5.61, "r²SCAN+rVV10 with spin–orbit coupling": -5.41}, "above_the_valence_band_eV": {"HSE06": 0.86, "screened hybrid": 1.2, "r²SCAN+rVV10": 0.47, "rev-vdW-DF2": 0.08, "r²SCAN+rVV10 with spin–orbit coupling": 0.3}, "below_the_conduction_band_eV": {"HSE06": 0.5, "screened hybrid": 0.85, "r²SCAN+rVV10": 0.48, "rev-vdW-DF2": 0.48, "r²SCAN+rVV10 with spin–orbit coupling": 0.48}, "notes_on_the_results": {"caution": ["A carrier spreads over the cell, so this is a shallow, band-like level whose depth is mostly set by the cell's size, above all in the screened hybrid. In r²SCAN+rVV10 it moves by +0.02 eV from Γ to the zone's boundary. At the charge +2, r²SCAN+rVV10 has another shape or spin than HSE06, and rev-vdW-DF2 starts from that. At the charge +1, r²SCAN+rVV10 has another shape or spin than HSE06, and rev-vdW-DF2 starts from that."]}}, {"transition": "(+1/0)", "caution": "Some of these results are doubtful; see the notes after them.", "from_the_vacuum_eV": {"HSE06": -4.98, "screened hybrid": -4.97, "r²SCAN+rVV10": -5.12, "rev-vdW-DF2": -5.29, "r²SCAN+rVV10 with spin–orbit coupling": -5.11}, "above_the_valence_band_eV": {"HSE06": 1.16, "screened hybrid": 1.52, "r²SCAN+rVV10": 0.78, "rev-vdW-DF2": 0.4, "r²SCAN+rVV10 with spin–orbit coupling": 0.61}, "below_the_conduction_band_eV": {"HSE06": 0.2, "screened hybrid": 0.53, "r²SCAN+rVV10": 0.18, "rev-vdW-DF2": 0.17, "r²SCAN+rVV10 with spin–orbit coupling": 0.17}, "notes_on_the_results": {"caution": ["A carrier spreads over the cell, so this is a shallow, band-like level whose depth is mostly set by the cell's size, above all in the screened hybrid. In r²SCAN+rVV10 it moves by +0.12 eV from Γ to the zone's boundary. At the charge +1, r²SCAN+rVV10 has another shape or spin than HSE06, and rev-vdW-DF2 starts from that."]}}], "agreement_of_the_methods": "HSE06, r²SCAN+rVV10 and rev-vdW-DF2 agree on the sign of the formation energy from the elements, and span 1.39 eV, or 19% of the largest. HSE06, screened hybrid, r²SCAN+rVV10 and rev-vdW-DF2 disagree on its charge at mid-gap, though a level lies close to there. From the vacuum, the 4 functionals' (+2/+1) levels span 0.34 eV, or 25% of HSE06's gap. From the vacuum, the 4 functionals' (+1/0) levels span 0.32 eV, or 23% of HSE06's gap.", "states": [{"charge": 2, "method": "HSE06", "net_spin_μB": 0, "structure": "A site of Se is empty, and around it Hf–Hf is 3.95 and 4.02 (×2) Å, against 3.77 Å in the perfect sheet. A site of Se is empty, and around it Hf–Hf is 3.95 and 3.99 (×2) Å, against 3.77 Å in the perfect sheet. The two sites are 3.80 Å apart.", "one_electron_levels_in_the_gap_eV": {"HSE06": ["0.76: filled, 74% on Hf, 26% on Se"], "r²SCAN+rVV10 with spin–orbit coupling": ["0.13: filled"]}, "charge_correction_eV": 1.74, "nearest_atoms": ["Hf 0.99 1.70 0.00", "Hf -0.98 -1.71 0.00", "Hf 3.00 -1.73 0.29", "Hf -3.01 1.74 -0.29", "Se -2.73 -0.55 -1.59", "Se -0.89 2.64 -1.59", "Se 2.74 0.56 1.60", "Se 0.89 -2.65 1.60", "Se 2.81 -3.72 -1.43", "Se 4.62 -0.58 -1.43", "Se -2.82 3.72 1.43", "Se -4.63 0.58 1.43", "Se 0.88 3.76 1.53", "Se -2.82 -2.65 1.53", "Se -0.88 -3.76 -1.53", "Se 2.82 2.65 -1.53"], "next_states_found": [{"higher_by_eV": {"HSE06": 0.04}, "net_spin_μB": 2, "structure": "A site of Se is empty, and around it Hf–Hf is 4.20 (×2) and 4.36 Å, against 3.77 Å in the perfect sheet. A site of Se is empty, and around it Hf–Hf is 4.20 (×2) and 4.36 Å, against 3.77 Å in the perfect sheet. The two sites are 3.80 Å apart."}]}, {"charge": 1, "method": "HSE06", "net_spin_μB": 1, "structure": "A site of Se is empty, and around it Hf–Hf is 3.95 and 4.02 (×2) Å, against 3.77 Å in the perfect sheet. A site of Se is empty, and around it Hf–Hf is 3.95 and 3.99 (×2) Å, against 3.77 Å in the perfect sheet. The two sites are 3.80 Å apart.", "largest_moments_μB": ["Hf 0.08", "Hf -0.06"], "electrons_spread_over_the_cell": 1, "one_electron_levels_in_the_gap_eV": {"HSE06": ["0.69: up, filled, 73% on Hf, 27% on Se", "0.71: down, filled, 73% on Hf, 27% on Se"], "r²SCAN+rVV10 with spin–orbit coupling": ["0.12: filled"]}, "charge_correction_eV": 0.47, "nearest_atoms": ["Hf 1.00 1.71 -0.01", "Hf -0.98 -1.72 0.00", "Hf 3.00 -1.73 0.27", "Hf -3.01 1.74 -0.27", "Se -2.73 -0.55 -1.58", "Se -0.89 2.64 -1.58", "Se 2.74 0.56 1.59", "Se 0.89 -2.66 1.59", "Se 2.81 -3.72 -1.44", "Se 4.63 -0.58 -1.44", "Se -4.63 0.58 1.44", "Se -2.82 3.72 1.44", "Se 0.89 3.76 1.53", "Se -2.81 -2.65 1.53", "Se -0.89 -3.76 -1.53", "Se 2.82 2.65 -1.54"], "next_states_found": [{"higher_by_eV": {"HSE06": 0.01}, "net_spin_μB": 3, "structure": "A site of Se is empty, and around it Hf–Hf is 4.20 (×2) and 4.38 Å, against 3.77 Å in the perfect sheet. A site of Se is empty, and around it Hf–Hf is 4.20 (×2) and 4.38 Å, against 3.77 Å in the perfect sheet. The two sites are 3.80 Å apart."}, {"higher_by_eV": {"HSE06": 0.14}, "net_spin_μB": 1, "structure": "A site of Se is empty, and around it Hf–Hf is 3.67 and 3.78 (×2) Å, against 3.77 Å in the perfect sheet. A site of Se is empty, and around it Hf–Hf is 3.67 and 3.79 (×2) Å, against 3.77 Å in the perfect sheet. The two sites are 3.80 Å apart."}]}, {"charge": 0, "method": "HSE06", "net_spin_μB": 4, "structure": "A site of Se is empty, and around it Hf–Hf is 4.20 (×2) and 4.37 Å, against 3.77 Å in the perfect sheet. A site of Se is empty, and around it Hf–Hf is 4.19 (×2) and 4.37 Å, against 3.77 Å in the perfect sheet. The two sites are 3.80 Å apart.", "largest_moments_μB": ["Hf 0.40", "Hf 0.40", "Hf 0.11", "Hf 0.11", "Hf 0.09", "Hf 0.09", "Hf 0.08"], "electrons_spread_over_the_cell": 3, "one_electron_levels_in_the_gap_eV": {"HSE06": ["0.42: up, filled, 70% on Hf, 30% on Se"], "r²SCAN+rVV10 with spin–orbit coupling": ["0.07: filled"]}, "nearest_atoms": ["Hf -1.09 -1.89 0.00", "Hf 1.09 1.89 0.00", "Hf 3.10 -1.79 0.24", "Hf -3.10 1.79 -0.24", "Se -0.90 2.60 -1.50", "Se 0.90 -2.60 1.51", "Se -2.70 -0.52 -1.51", "Se 2.70 0.52 1.51", "Se 4.67 -0.58 -1.46", "Se -2.84 3.75 1.46", "Se 2.84 -3.75 -1.46", "Se -4.67 0.58 1.46", "Se 2.87 2.72 -1.57", "Se -2.87 -2.72 1.57", "Se 0.92 3.84 1.57", "Se -0.92 -3.84 -1.57"], "next_states_found": [{"higher_by_eV": {"HSE06": 0.15}, "net_spin_μB": 2, "structure": "A site of Se is empty, and around it Hf–Hf is 3.68 and 3.80 (×2) Å, against 3.77 Å in the perfect sheet. A site of Se is empty, and around it Hf–Hf is 3.68 and 3.76 (×2) Å, against 3.77 Å in the perfect sheet. The two sites are 3.80 Å apart."}]}], "lowest_neutral_shapes_of_the_search": [{"method": "r²SCAN+rVV10, roughly, in the small cell", "above_the_lowest_eV": 0.0, "net_spin_μB": 2, "structure": "A site of Se is empty, and around it Hf–Hf is 3.72, 3.80 and 3.87 Å, against 3.75 Å in the perfect sheet. A site of Se is empty, and around it Hf–Hf is 3.73 (×2) and 3.82 Å, against 3.75 Å in the perfect sheet. The two sites are 3.80 Å apart."}, {"method": "r²SCAN+rVV10, roughly, in the small cell", "above_the_lowest_eV": 0.01, "net_spin_μB": 0, "structure": "A site of Se is empty, and around it Hf–Hf is 4.04, 4.26 and 4.30 Å, against 3.75 Å in the perfect sheet. A site of Se is empty, and around it Hf–Hf is 3.69 (×2) and 4.04 Å, against 3.75 Å in the perfect sheet. The two sites are 3.80 Å apart."}, {"method": "r²SCAN+rVV10, roughly, in the small cell", "above_the_lowest_eV": 0.14, "net_spin_μB": 0, "structure": "A site of Se is empty, and around it Hf–Hf is 4.36 (×2) and 5.02 Å, against 3.75 Å in the perfect sheet. A site of Se is empty, and around it Hf–Hf is 4.34, 4.36 and 5.02 Å, against 3.75 Å in the perfect sheet. The two sites are 3.80 Å apart. Of the host's atoms, these have drawn together: Hf–Hf from 3.75 to 3.37 Å (×2)."}], "run_times": ["r²SCAN+rVV10 single point in our DFT code (36 atoms): 17 s on 4 vCPUs (AMD EPYC).", "r²SCAN+rVV10 rough relaxations of the search, up to eight in turn, in our DFT code, 19 runs (34 atoms): 33 to 1,711 s each on 4 vCPUs (AMD EPYC, Intel Xeon).", "relaxations with a learned potential, and not DFT (34 atoms): 8 s on one shared H100.", "relaxations with the learned potential PET-MAD, and not DFT (34 atoms): 87 s on 16 vCPUs (AMD EPYC).", "r²SCAN+rVV10 single point in our DFT code, 5 runs (106 to 108 atoms): 53 to 200 s each on 16 vCPUs (AMD EPYC, Intel Xeon).", "r²SCAN+rVV10 relaxation in our DFT code, 12 runs (106 atoms): 90 to 773 s each on 16 vCPUs (AMD EPYC, Intel Xeon).", "HSE06 single point in our DFT code (108 atoms): 14 s on one H200.", "HSE06 relaxation in our DFT code, 7 runs (106 atoms): 12 to 41 s each on one H200.", "HSE06 search for a lower electronic state in our DFT code, 3 runs (106 atoms): 45 to 158 s each on one H200.", "HSE06 search for a lower electronic state in our DFT code, in which at least one calculation stopped for want of memory, 2 runs (106 atoms): 585 to 1,687 s each on 16 vCPUs (AMD EPYC, Intel Xeon).", "HSE06 search for a lower electronic state in our DFT code, 2 runs (106 atoms): 780 to 2,215 s each on 60 vCPUs (AMD EPYC, Intel Xeon).", "r²SCAN+rVV10 search for a lower electronic state in our DFT code, 7 runs (106 atoms): 248 to 3,371 s each on 16 vCPUs (AMD EPYC, Intel Xeon).", "screened hybrid single point in our DFT code (108 atoms): 35 s on one H200.", "screened hybrid single point with a search for a lower electronic state in our DFT code, 3 runs (106 atoms): 57 to 228 s each on one H200.", "rev-vdW-DF2 single point in our DFT code (108 atoms): 38 s on 16 vCPUs (AMD EPYC).", "rev-vdW-DF2 relaxation with a search for a lower electronic state in our DFT code, 3 runs (106 atoms): 221 to 279 s each on 16 vCPUs (Intel Xeon).", "r²SCAN+rVV10 spin–orbit single point in our DFT code (108 atoms): 21 s on one H100.", "r²SCAN+rVV10 spin–orbit single point with a search for a lower electronic state in our DFT code, 3 runs (106 atoms): 59 to 84 s each on one H200."]}